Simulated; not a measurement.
{"formula": "TaNb2O6", "space_group": "P4_2/mnm", "property": "phonon spectrum", "method": {"name": "harmonic phonons by finite displacements in r²SCAN", "program": "Our DFT code for the forces and phonopy 4.13 for the interpolation, with our own scripts for the force constants and sums", "known_error": "In our tests of r²SCAN, 11 of 136 crystals with a measured structure had an imaginary mode, and in 7 crystals whose lowest mode was at 20i to 73i cm⁻¹, VASP's lay within 9 cm⁻¹ of it."}, "notes": ["The force constants are from frozen waves at 8 distinct wavevectors, on a superlattice that is at least 13 Å across.", "The electrons are smeared by 0.15 eV, which weakens any anomaly that comes from the Fermi surface.", "The zone's boundary is listed only where a wave doubles the cell.", "In a metal an imaginary mode can depend on the functional: in our test on a compound without moments, one of about 70i cm⁻¹ in r²SCAN was a real 75 in PBEsol.", "The k-points can move a metal's low modes far: in our tests a denser mesh raised one by half in one metal, and made a large imaginary one real in another.", "The dispersion's lines are in the reciprocal axes of the conventional cell, and run from Γ up to the wave that doubles the primitive cell. A point with * is interpolated, which is least sure for the lowest branches, and can make a real mode imaginary.", "A negative frequency is an imaginary one.", "The values leave out spin–orbit coupling."], "caution": "Some of these results are doubtful; see the notes after them.", "values": {"has_imaginary_modes": true, "most_imaginary_frequency_cm-1": -67, "most_imaginary_at": "X", "highest_frequency_cm-1": 841, "optical_frequencies_at_gamma_cm-1": [64, 64, 71, 118, 146, 163, 163, 186, 195, 212, 212, 223, 223, 234, 242, 242, 242, 244, 272, 272, 286, 290, 290, 307, 307, 337, 347, 358, 390, 393, 393, 395, 395, 405, 409, 432, 446, 446, 450, 451, 451, 514, 530, 530, 535, 601, 603, 701, 701, 825, 841], "frequencies_at_zone_boundary_cm-1": {"X": [-67, -67, 113, 113, 115, 115, 145, 145, 152, 152, 165, 165, 198, 198, 226, 226, 240, 240, 244, 244, 257, 257, 270, 270, 297, 297, 300, 300, 351, 351, 355, 355, 371, 371, 385, 385, 386, 386, 429, 429, 438, 438, 476, 476, 476, 476, 564, 564, 588, 588, 690, 690, 830, 830], "R": [-34, -34, 104, 104, 119, 119, 136, 136, 148, 148, 179, 179, 197, 197, 219, 219, 223, 223, 250, 250, 271, 271, 282, 282, 284, 284, 310, 310, 341, 341, 363, 363, 386, 386, 391, 391, 402, 402, 417, 417, 425, 425, 472, 472, 487, 487, 542, 542, 598, 598, 690, 690, 829, 829], "M": [-32, -32, 27, 27, 90, 90, 147, 147, 177, 177, 182, 182, 195, 195, 252, 252, 253, 253, 255, 255, 282, 282, 290, 290, 291, 291, 303, 303, 322, 322, 328, 328, 370, 370, 404, 404, 405, 405, 444, 444, 455, 455, 455, 455, 537, 537, 550, 550, 582, 582, 701, 701, 830, 830], "A": [-32, -32, 91, 91, 94, 94, 139, 139, 158, 158, 197, 197, 203, 203, 243, 243, 254, 254, 264, 264, 266, 266, 280, 280, 291, 291, 322, 322, 323, 323, 324, 324, 380, 380, 399, 399, 408, 408, 438, 438, 454, 454, 465, 465, 529, 529, 553, 553, 576, 576, 701, 701, 827, 827], "Z": [46, 46, 70, 70, 106, 106, 142, 142, 150, 150, 157, 157, 187, 187, 224, 224, 256, 256, 257, 257, 268, 268, 294, 294, 296, 296, 302, 302, 312, 312, 383, 383, 391, 391, 404, 404, 409, 409, 426, 426, 439, 439, 461, 461, 525, 525, 546, 546, 591, 591, 703, 703, 829, 829]}, "dispersion_cm-1": {"(ζ, 0, 0)": {"ζ = 0": [0, 0, 0, 64, 64, 71, 118, 146, 163, 163, 186, 195, 212, 212, 223, 223, 234, 241, 242, 242, 244, 272, 272, 286, 290, 290, 307, 307, 337, 347, 358, 390, 393, 393, 395, 395, 405, 409, 432, 446, 446, 450, 451, 451, 514, 530, 530, 535, 601, 603, 701, 701, 825, 841], "ζ = 1/4*": [18, 25, 81, 84, 98, 108, 110, 126, 147, 177, 177, 190, 190, 190, 224, 229, 233, 238, 246, 256, 266, 269, 273, 280, 285, 287, 292, 309, 331, 345, 356, 376, 387, 388, 392, 394, 398, 401, 415, 433, 444, 444, 458, 488, 489, 489, 567, 571, 575, 589, 687, 703, 829, 837], "ζ = 1/2": [-67, -67, 113, 113, 115, 115, 145, 145, 152, 152, 165, 165, 198, 198, 226, 226, 240, 240, 244, 244, 257, 257, 270, 270, 297, 297, 300, 300, 351, 351, 355, 355, 371, 371, 385, 385, 386, 386, 429, 429, 438, 438, 476, 476, 476, 476, 564, 564, 588, 588, 690, 690, 830, 830]}, "(ζ, ζ, 0)": {"ζ = 0": [0, 0, 0, 64, 64, 71, 118, 146, 163, 163, 186, 195, 212, 212, 223, 223, 234, 241, 242, 242, 244, 272, 272, 286, 290, 290, 307, 307, 337, 347, 358, 390, 393, 393, 395, 395, 405, 409, 432, 446, 446, 450, 451, 451, 514, 530, 530, 535, 601, 603, 701, 701, 825, 841], "ζ = 1/4": [-60, 26, 29, 70, 113, 116, 146, 149, 156, 167, 179, 183, 191, 208, 214, 223, 234, 245, 250, 256, 261, 263, 282, 284, 285, 290, 300, 320, 323, 338, 352, 371, 375, 380, 385, 397, 399, 401, 423, 429, 437, 452, 454, 474, 509, 535, 542, 555, 584, 587, 692, 701, 829, 833], "ζ = 1/2": [-32, -32, 27, 27, 90, 90, 147, 147, 177, 177, 182, 182, 195, 195, 252, 252, 253, 253, 255, 255, 282, 282, 290, 290, 291, 291, 303, 303, 322, 322, 328, 328, 370, 370, 404, 404, 405, 405, 444, 444, 455, 455, 455, 455, 537, 537, 550, 550, 582, 582, 701, 701, 830, 830]}, "(0, 0, ζ)": {"ζ = 0": [0, 0, 0, 64, 64, 71, 118, 146, 163, 163, 186, 195, 212, 212, 223, 223, 234, 241, 242, 242, 244, 272, 272, 286, 290, 290, 307, 307, 337, 347, 358, 390, 393, 393, 395, 395, 405, 409, 432, 446, 446, 450, 451, 451, 514, 530, 530, 535, 601, 603, 701, 701, 825, 841], "ζ = 1/4*": [32, 32, 66, 66, 69, 90, 125, 144, 161, 161, 167, 179, 196, 196, 224, 224, 250, 250, 254, 254, 258, 264, 264, 294, 297, 297, 303, 303, 325, 330, 375, 386, 386, 399, 401, 404, 404, 406, 421, 442, 442, 444, 457, 457, 528, 528, 530, 541, 596, 598, 702, 702, 826, 837], "ζ = 1/2": [46, 46, 70, 70, 106, 106, 142, 142, 150, 150, 157, 157, 187, 187, 224, 224, 256, 256, 257, 257, 268, 268, 294, 294, 296, 296, 302, 302, 312, 312, 383, 383, 391, 391, 404, 404, 409, 409, 426, 426, 439, 439, 461, 461, 525, 525, 546, 546, 591, 591, 703, 703, 829, 829]}}, "density_of_states": {"bin_width_cm-1": 50, "percent_of_modes": [2, 4, 8, 9, 8, 16, 7, 11, 11, 6, 3, 6, 0, 3, 1, 0, 4], "percent_imaginary": 1.7}, "mean_frequency_cm-1": null, "zero_point_energy_meV_per_atom": null, "vibrational_entropy_J_per_K_mol_atoms": null, "isochoric_heat_capacity_J_per_K_mol_atoms": null}, "structure": {"cell": {"a": 4.923, "c": 8.823}, "sites": [["Ta", "2a", 0, 0, 0], ["Nb", "4e", 0, 0, 0.3492], ["O", "4f", 0.2798, 0.2798, 0], ["O", "8j", 0.2983, 0.2983, 0.3363]], "relaxed_in": "r²SCAN", "starting_structure": "a calculated one from the Alexandria database"}, "ground_state": {"method": "r²SCAN", "program": "our DFT code", "energy_above_hull_meV_per_atom": 37, "magnetic_order": "none"}, "notes_on_the_results": {"notes": ["The imaginary modes weren't calculated again with more k-points, although too few can make one where the bands are steep.", "There are imaginary modes at 6 of the 8 wavevectors that were calculated. The lowest calculated mode is 67i cm⁻¹ at X. It has 65% of its kinetic energy on Ta and 25% on Nb. Ta moves furthest. So the crystal, as calculated, would distort at 0 K, unless zero-point motion prevents it. Heat can make such a structure stable, which harmonic phonons can't show.", "The sums over the modes don't count as values, since they need every mode to be real. With every imaginary mode, which is 1.7% of all, taken as a real one of the same size, the sums over the zone give a mean frequency of 338 cm⁻¹, a zero-point energy of 62.9 meV per atom, and at 298 K an entropy of 20.6 and a heat capacity of 19.6 J/(K·mol of atoms). The lowest gap in the spectrum runs from 603 to 684 cm⁻¹.", "It's calculated as a metal, without LO–TO splitting, so if the real crystal has a gap, the top of each band of modes may be too low."]}, "run_times": {"this_property": ["Our DFT code, r²SCAN single point, 60 runs: from 12 s (18 atoms, 512 k-points) to 5.5 min (72 atoms, 128 k-points) on 16 vCPUs, summing to 1.8 h.", "phonopy, phonon spectrum and thermal properties from given force constants (18 atoms): 2 s on 4 vCPUs (Intel Xeon).", "phonopy, phonon density of states from given force constants (18 atoms): 1 s on 4 vCPUs (Intel Xeon).", "phonopy, phonon dispersion from given force constants (18 atoms): 1 s on 4 vCPUs (Intel Xeon).", "Together these used 29 vCPU-hours."]}}